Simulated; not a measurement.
{"formula": "PbFe12O19", "space_group": "P6_3/mmc", "property": "a calculation that gave no result", "of": "relaxed structure and ground state", "method": {"name": "PBE", "program": "VASP 6.6.1", "in_general": "The crystal is relaxed with density functional theory in VASP, a plane-wave PAW code, using PBE, a GGA functional, with spin. DFT starts from a learned potential's guess (PET-MAD or PET-OMat) where that lies near the starting structure, and from the starting structure too where the guess goes far. A few collinear magnetic orders are tried wherever a moment survives, and the relaxation keeps the starting symmetry unless such an order lowers it. All this is at 0 K, for perfectly ordered crystals, without zero-point energy, spin–orbit coupling, a Hubbard U or long-range dispersion forces. VASP gives the energies, forces and stresses, and our own optimiser moves the atoms and the cell, with the stress corrected for the finite cutoff."}, "notes": ["Its times may leave out other runs that it had begun."], "structure": {"relaxed_in": null, "starting_structure": "a calculated one from the Materials Project", "before_relaxation": {"space_group": "P6_3/mmc", "cell": {"a": 5.966, "c": 23.222}, "sites": [["Pb", "2c", "1/3", "2/3", 0.25], ["Fe", "2a", 0, 0, 0], ["Fe", "2b", 0, 0, 0.25], ["Fe", "4f", "1/3", "2/3", 0.5269], ["Fe", "4f", "1/3", "2/3", 0.6909], ["Fe", "12k", 0.1678, 0.3356, 0.1085], ["O", "4e", 0, 0, 0.1522], ["O", "4f", "1/3", "2/3", 0.0562], ["O", "6h", 0.8174, 0.6348, 0.25], ["O", "12k", 0.1518, 0.3036, 0.5505], ["O", "12k", 0.4976, 0.9952, 0.1498]]}}, "notes_on_the_results": {"notes": ["It was stopped before it finished."]}, "run_times": {"this_calculation": ["The learned potential PET-OMat, first guess at the structure, which DFT may not use (64 atoms): 9 s on 4 vCPUs (Intel Xeon).", "VASP, PBE single point (64 atoms, 9 k-points, spin-polarised, light settings): 1.7 h on 32 vCPUs (Intel Xeon).", "The learned potential PET-OMat, finite-difference Hessian to precondition DFT's relaxation (64 atoms): 14 s on 4 vCPUs (Intel Xeon).", "VASP, PBE relaxation, unfinished (64 atoms, 50 k-points, spin-polarised): 10 h on 32 vCPUs (AMD EPYC).", "Together these used 374 vCPU-hours."]}}